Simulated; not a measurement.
{"formula": "Sc2O3", "space_group": "C2/m", "property": "point defect", "of": {"defect": "S on O's site", "site": ["O", "2a", 0, 0, 0]}, "method": {"name": "HSE06 supercell at one k-point, with the atoms held where r²SCAN left them after a search in PBEsol, and corrected for its size", "program": "VASP 6.6.1, with our DFT code for the band gap and the permittivities, and pydefect 0.10.1 for the correction"}, "notes": ["VASP then ran HSE06 on six of the defect's structures and on the perfect cell, with the atoms held. Those are the states that were stable in r²SCAN or might become so, and the hybrid hasn't tested any other charge. The valence-band top is the perfect cell's highest level, moved by r²SCAN's step from its k-point to the true top, and the gap of 5.2 eV is HSE06's by our DFT code.", "No charge more positive than +4 was calculated, though it may reach one, so a level may be missing. An electron that might trap itself beside it wasn't sought. Only the nearest neighbours are listed, so longer bonds may be left out.", "The remaining notes are on the crystal's structure and ground state.", "The gap in r²SCAN is typically 20 to 30% too narrow, by our tests."], "caution": "Some of these results are doubtful; see the notes after them.", "values": {"host_band_gap_eV": 5.23, "stable_charges": [4, 2, 0], "further_charges_may_be_stable": true, "transition_levels": [{"charges": "+4/+2", "above_valence_band_eV": 0.79, "below_conduction_band_eV": 4.43}, {"charges": "+2/0", "above_valence_band_eV": 1.36, "below_conduction_band_eV": 3.87}]}, "structure": {"cell": {"a": 13.244, "b": 3.192, "c": 7.995, "beta": 100.61}, "sites": [["Sc", "4i", 0.1358, 0, 0.4867], ["Sc", "4i", 0.1917, 0, 0.1365], ["Sc", "4i", 0.4689, 0, 0.184], ["O", "2a", 0, 0, 0], ["O", "4i", 0.033, 0, 0.6586], ["O", "4i", 0.2907, 0, 0.3785], ["O", "4i", 0.3263, 0, 0.0349], ["O", "4i", 0.3741, 0, 0.7206]], "relaxed_in": "r²SCAN", "starting_structure": "a calculated one from the Open Quantum Materials Database"}, "ground_state": {"method": "r²SCAN", "program": "our DFT code", "energy_above_hull_meV_per_atom": 66, "magnetic_order": "none"}, "notes_on_the_results": {"notes": ["Charges from +4 to −2 were calculated, in a supercell of 75 atoms whose images lie 9.5 Å apart. There, at one mean-value k-point, away from Γ, VASP relaxed 27 defect structures with PBEsol, and then, with r²SCAN, the best at each charge that the defect held. A relaxation stops, often at its first step in the second functional, once it is predicted to gain under 4 meV more in the first or 8 meV in the second, and that gain is counted. One that runs out of steps may have up to 50 meV left. The size correction (after Kumagai and Oba) uses a static permittivity of 22 to 26 by axis. Of three sites it is on the one that is lowest at a charge of 0, by 0.56 and 0.79 eV in PBEsol. Its other charges were started only there, and on another site its levels may differ. Of the five sites that O has, only three were calculated.", "As the Fermi level rises through the gap, the defect's charge goes from +4 to +2, then 0. (+4/+2) lies 0.79 eV above the valence-band top and 4.43 eV below the conduction-band bottom. It takes more than one electron at once (negative U), and there the charge +3 lies 0.41 eV higher. (+2/0) lies 1.36 eV above the valence-band top and 3.87 eV below the conduction-band bottom. It takes more than one electron at once (negative U), and there the charge +1 lies 0.71 eV higher. No negative state was found to be stable in the gap.", "Counting from the valence-band top, the study from r²SCAN's energies, in the same gap, has (+4/+2) at 0.67 eV; (+2/0) at 1.20 eV.", "At a charge of 0, it has 6 Sc at 2.47 to 2.58 Å and 6 O at 2.88 to 2.92 Å, where O had 6 Sc at 2.26 to 2.57 Å and 6 O at 2.85 Å. At a charge of +2, it has 1 O at 1.67 Å and 2 Sc at 2.59 to 2.72 Å, where O had 6 Sc at 2.26 to 2.57 Å (of which 4 Sc are now 2.54 to 2.61 Å away), and lies 0.3 Å off the site, and one O atom has moved 0.9 Å towards the defect's site. At a charge of +4, it has 2 O at 1.63 Å and 1 Sc at 2.38 Å, where O had 6 Sc at 2.26 to 2.57 Å (of which 5 Sc are now 2.50 to 3.68 Å away), and lies 1.2 Å off the site, and 2 Sc atoms have moved 0.6 to 0.7 Å away from the defect's site.", "At a charge of +3, HSE06 leaves a force of 1.0 eV/Å, net of any in the perfect cell, on an atom of a localised state that misses being stable by 0.41 eV, so that state might gain up to some tenths of an eV by relaxing.", "HSE06 often makes so wide a gap too narrow, by a few tenths of an eV or, in the widest, by over 2 eV, so levels may lie further from one edge or both than is given, and one just inside the true gap may be missed.", "The remaining notes are on the crystal's structure and ground state.", "The crystal lies 66 meV per atom above another structure of this formula, a measured one (COD 4501808) in space group Ia-3."], "on_the_method": {"known_error": "This sort of defect wasn't checked systematically, but donors' levels deeper than 0.1 eV were 0.3 eV from measured ones on average, and anion vacancies' 0.5 eV."}}, "run_times": {"this_property": ["Our DFT code, r²SCAN single point (15 atoms, 60 k-points): 5 s on 4 vCPUs (Intel Xeon 6975P-C).", "Our DFT code, HSE06 single point with band energies (15 atoms, 36 k-points, bands at 4 k-points): 59 s on 16 vCPUs (AMD EPYC).", "Our DFT code, r²SCAN single point with band energies (15 atoms, 144 k-points, bands at 4 k-points): 13 s on 4 vCPUs (Intel Xeon 6975P-C).", "Our DFT code, r²SCAN DFPT Γ-point phonons, permittivity and Born charges with their ground state (15 atoms, 60 k-points, further k-points of its own for the field's response): 23 s on 16 vCPUs (AMD EPYC).", "pydefect, finite-size charge corrections, 37 runs: 2 to 5 s each on 4 vCPUs, summing to 90 s.", "Its runs, timed or not, include those on the perfect crystal, and the semilocal search for the defect's structures."]}}